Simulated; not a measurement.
{"material": "amorphous La₄₆Nb₄₀Al₁₄ oxide", "family": "amorphous high-κ oxides", "design": {"base": "La", "second": "Nb", "second_percent": 40, "third": "Al", "third_percent": 14, "fourth": null, "fourth_percent": 0, "nitrogen": 0}, "nominal_atomic_percent": {"Al": 4.83, "La": 15.86, "Nb": 13.79, "O": 65.52}, "method": "One cell of this glass, which learned potentials quenched from the melt and DFT then relaxed. One cell's values scatter about the glass's. Springs kept the hot anions from pairing. So fast a quench leaves more disorder than a real glass has, and the composition may really crystallise or unmix. VASP then calculated the cells in r²SCAN+rVV10 at one k-point, without spin. A cell counts as relaxed if no force is over 0.15 eV/Å. A learned potential proposes how the ions follow a strain or a field, and directions in which it slides are pinned. That can leave one cell's modulus a fifth too high. The moduli are Voigt's averages, an upper bound. Neighbours are counted within 1.32 times the cation's usual distance to its three nearest anions, and their means are over the cations. The mean bond length averages each kind of bond's median. The formation energy is from the elements' crystals and molecules, whose runs had their own cutoff and k-meshes, with no correction. The electrons' responses are plain r²SCAN's. The spectrum is of independent electrons on a finer mesh, with the empty bands raised by HSE06's shift. Tauc's line is fitted where α is 30,000 to 200,000 per cm, and no gap is given where it ends well below the cells' lowest transitions. The index is at 633 nm, from ε∞ in a finite field, with that spectrum's dispersion.", "check_against_measurements": {"summary": "Against measurements on dense films and bulk glasses of oxides and oxynitrides, this method's mean error, and its root-mean-square error in a change, were: density 1% low and 5% (45 cases); Young's modulus 18% low and 21% (29 cases); index 1% high and 3% (34 cases); dielectric constant κ 3% low and 37% (76 cases); Tauc gap 13% low and 23% (31 cases, and 1 with no value). Over amorphous materials of all sorts, they were 1% high and 2% for 50 bond lengths, and 1% high and 13% for 53 coordination numbers. No formation energy or thermal conductivity was compared.", "properties": {"density": {"bar": "met", "least_change_taken_as_resolved": "12%"}, "Young's modulus": {"bar": "missed, with an error in a change of 21% (23% among films), against a bar of 11% and 64% for predicting no change", "least_change_taken_as_resolved": "26%"}, "refractive index": {"bar": "missed, with an error in a change of 4.1% among films, against a bar of 3.5% and 19% for predicting no change", "least_change_taken_as_resolved": "7%"}, "dielectric constant κ": {"bar": "missed, with an error in a change of 37% (45% among films), against a bar of 15% and 90% for predicting no change", "least_change_taken_as_resolved": "57%"}, "Tauc gap": {"bar": "missed, with an error in a change of 23%, against a bar of 9% and 39% for predicting no change", "least_change_taken_as_resolved": "26%"}, "mean bond length": {"bar": "missed, with an error in a change of 2.7% among films, against a bar of 2% and 22% for predicting no change", "least_change_taken_as_resolved": "4%"}, "mean coordination number": {"bar": "missed, with an error in a change of 13% (15% among films), against a bar of 10% and 69% for predicting no change", "least_change_taken_as_resolved": "17%"}}}, "known_limit": "In the comparison with measurements, five of nine films with much La or Zr had a calculated κ of 1.6 to 1.8 times the measured one, though two of LaLuO₃ had a third too little. So a rise in κ that comes from adding either may not be real.", "atoms_in_the_cell": {"Al": 5, "La": 16, "Nb": 13, "O": 64}, "density_g_per_cm3": 5.251, "youngs_modulus_gpa": 83.38, "mean_coordination": 6.294, "mean_bond_length_angstrom": 2.24, "formation_energy_ev_per_atom": -3.379, "static_dielectric_constant": 18.909, "refractive_index": 2.034, "tauc_gap_ev": 4.754, "bulk_modulus_gpa": 83.118, "shear_modulus_gpa": 31.28, "electronic_dielectric_constant": 3.988, "hse06_gap_between_levels_at_gamma_ev": 4.565, "failures": [], "structure_from_the_learned_potential": {"cubic_cell_side_angstrom": 11.346, "positions_angstrom": {"Al": [[11.07, 1.29, 2.65], [1.467, 10.277, 2.619], [8.239, 0.564, 3.746], [4.691, 3.979, 4.134], [9.553, 9.63, 7.234]], "La": [[3.014, 6.668, 6.744], [4.063, 10.395, 8.182], [5.2, 9.778, 4.307], [6.904, 1.08, 6.679], [8.256, 6.628, 1.543], [9.982, 10.175, 0.516], [1.593, 1.179, 10.954], [5.305, 7.057, 10.329], [8.63, 3.747, 4.005], [1.125, 4.199, 3.448], [4.51, 3.275, 0.4], [1.072, 7.13, 0.869], [1.078, 3.97, 8.503], [10.83, 0.816, 5.82], [7.433, 4.283, 9.385], [10.295, 6.319, 6.2]], "Nb": [[6.535, 8.189, 7.336], [6.271, 5.247, 6.179], [10.04, 9.061, 3.669], [4.162, 6.54, 2.211], [8.211, 2.566, 0.908], [1.486, 9.442, 5.918], [9.788, 1.371, 9.138], [0.732, 9.666, 9.093], [11.089, 4.03, 0.366], [2.963, 1.145, 4.889], [8.85, 7.45, 9.519], [4.191, 10.388, 0.792], [4.118, 3.036, 8.113]], "O": [[0.727, 1.784, 4.016], [0.643, 10.082, 4.267], [4.595, 0.637, 5.5], [4.206, 7.807, 3.491], [4.446, 5.264, 5.344], [7.86, 4.288, 1.897], [0.985, 7.731, 5.539], [8.729, 1.67, 5.097], [9.225, 3.882, 11.096], [9.822, 7.281, 3.952], [2.913, 2.583, 6.828], [3.835, 0.865, 0.513], [8.52, 8.131, 7.144], [7.654, 6.312, 10.645], [8.069, 5.288, 5.738], [0.636, 0.204, 1.604], [3.338, 9.264, 5.911], [0.737, 8.995, 10.78], [1.345, 3.212, 1.11], [5.915, 3.649, 7.363], [0.021, 10.102, 7.112], [9.062, 1.11, 11.14], [1.877, 0.225, 6.145], [9.62, 7.832, 11.257], [3.045, 2.76, 9.729], [10.697, 4.491, 4.824], [7.688, 1.63, 2.472], [6.293, 3.642, 4.754], [3.307, 2.899, 4.081], [0.945, 5.644, 7.134], [1.924, 8.674, 7.983], [8.706, 9.123, 2.362], [9.558, 9.788, 5.382], [0.069, 9.022, 2.171], [9.084, 11.302, 7.726], [5.516, 10.185, 1.986], [10.863, 5.38, 1.694], [3.433, 6.888, 0.469], [5.915, 6.921, 1.407], [10.881, 2.115, 7.761], [0.605, 5.234, 10.568], [6.678, 2.6, 11.245], [10.163, 8.865, 8.853], [3.424, 4.885, 8.134], [11.211, 2.56, 10.204], [6.183, 9.996, 6.962], [8.197, 2.18, 8.624], [4.738, 8.032, 8.133], [9.844, 0.072, 3.151], [7.029, 11.056, 4.581], [6.101, 7.305, 5.72], [2.882, 11.214, 3.5], [10.933, 11.218, 9.828], [2.1, 10.998, 9.264], [9.428, 5.927, 8.635], [4.644, 4.643, 2.5], [5.038, 1.292, 8.268], [5.279, 4.659, 10.25], [2.623, 9.557, 1.458], [2.238, 6.082, 2.661], [7.188, 8.422, 9.289], [4.596, 9.607, 10.509], [10.212, 2.674, 1.99], [6.531, 6.091, 7.915]]}}, "structure_relaxed_by_dft": {"cubic_cell_side_angstrom": 11.321, "positions_angstrom": {"Al": [[11.047, 1.273, 2.648], [1.467, 10.252, 2.614], [8.217, 0.563, 3.744], [4.687, 3.958, 4.116], [9.53, 9.61, 7.247]], "La": [[3.017, 6.672, 6.684], [4.057, 10.381, 8.17], [5.19, 9.768, 4.3], [6.891, 1.078, 6.681], [8.258, 6.63, 1.534], [9.956, 10.131, 0.497], [1.575, 1.179, 10.929], [5.282, 7.038, 10.31], [8.61, 3.735, 4.005], [1.116, 4.175, 3.436], [4.441, 3.274, 0.396], [1.078, 7.115, 0.892], [1.071, 3.999, 8.482], [10.8, 0.81, 5.821], [7.396, 4.273, 9.376], [10.272, 6.313, 6.162]], "Nb": [[6.509, 8.173, 7.332], [6.254, 5.236, 6.163], [10.018, 9.052, 3.668], [4.168, 6.518, 2.223], [8.182, 2.57, 0.913], [1.483, 9.432, 5.905], [9.77, 1.37, 9.127], [0.741, 9.631, 9.078], [11.069, 4.03, 0.364], [2.954, 1.152, 4.885], [8.823, 7.418, 9.472], [4.186, 10.363, 0.796], [4.107, 3.039, 8.095]], "O": [[0.742, 1.766, 4.014], [0.622, 10.076, 4.255], [4.591, 0.64, 5.495], [4.201, 7.784, 3.508], [4.444, 5.266, 5.29], [7.859, 4.284, 1.897], [0.973, 7.735, 5.468], [8.711, 1.67, 5.093], [9.204, 3.884, 11.073], [9.76, 7.264, 3.926], [2.931, 2.572, 6.773], [3.815, 0.865, 0.52], [8.517, 8.096, 7.185], [7.623, 6.296, 10.612], [8.047, 5.294, 5.718], [0.635, 0.195, 1.596], [3.338, 9.252, 5.906], [0.744, 8.95, 10.761], [1.364, 3.213, 1.102], [5.902, 3.644, 7.352], [0.017, 10.066, 7.109], [9.035, 1.111, 11.086], [1.874, 0.217, 6.143], [9.599, 7.802, 11.222], [2.995, 2.762, 9.692], [10.666, 4.469, 4.818], [7.665, 1.627, 2.473], [6.28, 3.621, 4.755], [3.302, 2.889, 4.052], [0.96, 5.638, 7.051], [1.914, 8.631, 7.953], [8.689, 9.118, 2.341], [9.531, 9.747, 5.399], [0.073, 8.995, 2.172], [9.057, 11.277, 7.742], [5.532, 10.175, 1.976], [10.836, 5.377, 1.704], [3.426, 6.836, 0.472], [5.911, 6.914, 1.423], [10.887, 2.107, 7.75], [0.614, 5.244, 10.555], [6.644, 2.603, 11.235], [10.134, 8.865, 8.873], [3.411, 4.886, 8.087], [11.18, 2.569, 10.189], [6.188, 9.986, 6.969], [8.207, 2.217, 8.572], [4.719, 8.019, 8.109], [9.823, 0.068, 3.165], [7.028, 11.02, 4.592], [6.096, 7.296, 5.699], [2.88, 11.174, 3.498], [10.932, 11.2, 9.806], [2.108, 10.964, 9.254], [9.421, 5.893, 8.601], [4.657, 4.618, 2.481], [5.017, 1.301, 8.271], [5.218, 4.622, 10.191], [2.629, 9.512, 1.469], [2.252, 6.051, 2.682], [7.157, 8.415, 9.282], [4.601, 9.583, 10.49], [10.204, 2.657, 1.974], [6.517, 6.083, 7.903]]}}, "run_times": ["melt and quench on the learned potential PET-MAD-S 1.6 (with VASP's single points, to correct its pressure), 6 runs (98 to 99 atoms): 4,932 to 5,640 s each on 4 vCPUs (Intel Xeon).", "r²SCAN+rVV10 relaxation in VASP, 6 runs (98 to 99 atoms): 513 to 909 s each on 16 vCPUs (AMD EPYC, Intel Xeon).", "r²SCAN response to a field in VASP, 4 runs (98 to 99 atoms): 1,427 to 2,957 s each on 16 vCPUs (AMD EPYC, Intel Xeon).", "r²SCAN+rVV10 force constants in VASP, 4 runs (98 to 99 atoms): 659 to 1,120 s each on 16 vCPUs (AMD EPYC, Intel Xeon).", "r²SCAN+rVV10 elastic constants in VASP, 6 runs (98 to 99 atoms): 807 to 1,818 s each on 16 vCPUs (AMD EPYC, Intel Xeon).", "HSE06 levels in VASP, 4 runs (98 to 99 atoms): 313 to 616 s each on 16 vCPUs (AMD EPYC).", "r²SCAN optical spectrum in VASP, 4 runs (98 to 99 atoms): 847 to 1,401 s each on 16 vCPUs (AMD EPYC, Intel Xeon)."]}